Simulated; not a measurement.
{"formula": "MnInO3", "space_group": "P6_3cm", "property": "effective masses", "method": {"name": "r²SCAN+U without spin–orbit coupling or phonons, as the bare bands' conductivity masses, averaged over each edge's carriers at 300 K", "program": "The DFT code and BoltzTraP2 26.3.1"}, "notes": ["A carrier's mass is the harmonic mean over directions.", "The distance to the next band is the least at one k-point, among the states within 0.1 eV of the edge.", "The masses are averaged over magnetic domains.", "A density-of-states mass is that of one band with both spins which would hold as many carriers.", "Spin–orbit coupling on its heavy atoms can change the masses markedly.", "The moments are held in their order, which a real crystal may have lost at 300 K. Another order, even of nearly the same energy, can halve or double a heavy mass.", "These masses can depend strongly on the U, and with the same U two codes differed by a quarter in one of our tests. Real carriers in such a crystal may hop as small polarons, which are left out.", "The remaining notes are on the crystal's structure and ground state.", "In our tests on oxides, the gap in r²SCAN with a U missed measured ones by 0.5 eV on average, and was about as often too wide as too narrow.", "r²SCAN+U can choose the wrong magnetic order, or give one to a crystal that really has none."], "caution": "Some of these results are doubtful; see the notes after them.", "values": {"electron_mass_mₑ": 0.84, "electron_masses_by_direction_mₑ": {"in the ab plane": 0.62, "along c": 3.1}, "electron_density_of_states_mass_mₑ": 0.63, "effective_density_of_conduction_states_at_300_K_per_cm3": 1.3e+19, "conduction_bottom_at": "Γ", "distance_to_the_next_conduction_band_of_its_spin_eV": 0.0, "distance_to_the_conduction_bottom_of_the_other_spin_eV": 0.61, "hole_mass_mₑ": 7.8, "hole_masses_by_direction_mₑ": {"in the ab plane": 5.6, "along c": 38}, "hole_density_of_states_mass_mₑ": 8.4, "effective_density_of_valence_states_at_300_K_per_cm3": 6.1e+20, "valence_top_at": "Γ", "distance_to_the_next_valence_band_of_its_spin_eV": 0.0, "distance_to_the_valence_top_of_the_other_spin_eV": 0.5}, "structure": {"cell": {"a": 5.912, "c": 11.479}, "sites": [["Mn", "6c", 0.3347, 0, 0], ["In", "2a", 0, 0, 0.2281], ["In", "4b", "1/3", "2/3", 0.2633], ["O", "2a", 0, 0, 0.0259], ["O", "4b", "1/3", "2/3", 0.4832], ["O", "6c", 0.3098, 0, 0.8348], ["O", "6c", 0.3589, 0, 0.1646]], "relaxed_in": "r²SCAN+U (U = 1.7 eV on Mn)", "starting_structure": "a calculated one from the Materials Project"}, "ground_state": {"method": "r²SCAN+U", "program": "dft", "energy_above_hull_meV_per_atom": 0, "magnetic_order": "ferrimagnetic", "kind_of_order_is_decided_in_this_method": false}, "notes_on_the_results": {"notes": ["The gap of these bands, 1.18 eV, is well under HSE06's, 2.47, but HSE06 can overstate the gaps of such compounds, so either may be the nearer.", "The remaining notes are on the crystal's structure and ground state.", "The magnetic order is undecided, since the lowest states are too close to rank with confidence."], "on_the_method": {"known_error": "We have no test on magnets or on bands as narrow as its holes', whose masses depend strongly on the functional and the U, and whose real carriers often hop as small polarons."}}, "run_times": {"this_property": ["r²SCAN+U single point with band energies, 5 runs (30 atoms, 192 k-points, spin-polarised): from 77 s (bands at 34 k-points) to 4.5 min (bands at 320 k-points) on 16 vCPUs (AMD EPYC), summing to 15 min.", "BoltzTraP2, band interpolation and Boltzmann transport (30 atoms, 7 bands, 272 irreducible k-points): 4 s on 4 vCPUs (AMD EPYC).", "Together these used 4.1 vCPU-hours."]}}